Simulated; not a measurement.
{"formula": "KCuPaSe3", "space_group": "Cmcm", "property": "orbital make-up of the electronic states", "method": {"name": "r²SCAN+rVV10, with Löwdin's projections of the states", "program": "our DFT code", "known_error": "In our tests on 61 crystals, our DFT code and VASP agreed within 0.05 eV on a centre and 1 point on a share nine times in ten, but another choice of orbitals often changes a share by 10 to 60% of itself, and typically moves a centre by 0.1 eV, or by 0.3 for an early metal's d and 0.7 for a metal's p."}, "notes": ["Our DFT code projects the states on free atoms' orbitals, made orthogonal by Löwdin's method, and our own script averages over energy, so counts and shares are approximate.", "A shell's centre is the mean energy of the middle 80% of its filled states, over all its element's atoms, and its marks are the means around their 10% and 90% points. Its count includes its share of the bonds, so a formally empty shell has one too.", "Energies are from the valence-band top, and states are counted down to −12 eV, or −17 for K 3p, Pa 6d and Se 4p. A shell may have gaps between its marks, so its centre is a mean and needn't be a level. Weight in a distant band can pull a mark far out, and the centre too.", "In reality the 5f states of Pa are much changed by spin–orbit coupling and by correlation, which are left out, so their figures are only a rough guide.", "The shares of the highest filled and the lowest empty state are means over any states that are degenerate with them. Those within 0.3 eV can differ, since a flatter band nearby can outweigh that state.", "The rest of the states lies in shells that aren't named, such as most elements' outer s, or in no orbital, as between the atoms. Most metals' empty p shells aren't projected on, so their neighbours' counts and shares take in part of that weight.", "The d shell of Pa is wide enough to take in part of the neighbours' states, so its weight in the filled states can be too high.", "These states are calculated without spin–orbit coupling, which would split Se 4p.", "The remaining notes are on the crystal's structure and ground state.", "Few compounds of Pa have been made, so a missing competing phase is likelier than usual.", "A partly filled 5f shell has several states in r²SCAN, and a calculation can end in one that is up to 0.1 eV per atom above the lowest, with another gap and another ranking of the magnetic orders.", "r²SCAN puts the filled 5f levels of protactinium too high and the empty ones too low, so the real gap may be much wider than r²SCAN's.", "With spin–orbit coupling a gap in r²SCAN+rVV10 is usually too narrow, so it needn't be nearer the real one than the gap without.", "r²SCAN+rVV10 can choose the wrong magnetic order, or give one to a crystal that really has none."], "caution": "The crystal's structure or ground state is in some doubt; see the notes after the results.", "values": {"filled_shells": {"K 3p": {"electrons_per_atom": 6.0, "centre_eV": -14.72, "lower_mark_eV": -14.8, "upper_mark_eV": -14.4}, "Cu 3d": {"electrons_per_atom": 9.7, "centre_eV": -2.8, "lower_mark_eV": -4.1, "upper_mark_eV": -1.6}, "Pa 6d": {"electrons_per_atom": 2.5, "centre_eV": null, "lower_mark_eV": null, "upper_mark_eV": -2.2}, "Pa 5f": {"electrons_per_atom": 1.9, "centre_eV": -1.03, "lower_mark_eV": -3.6, "upper_mark_eV": 0.0}, "Se 4p": {"electrons_per_atom": 4.6, "centre_eV": -3.51, "lower_mark_eV": -5.0, "upper_mark_eV": -1.8}}, "shares_within_0.3_eV_of_the_valence_band_top_percent": {"Pa 5f": 97, "Cu 3d": 2, "Se 4p": 1}, "shares_within_0.3_eV_of_the_conduction_band_bottom_percent": {"Pa 5f": 75, "Pa 6d": 13, "Se 4p": 5, "Cu 3d": 1, "the rest": 6}, "shares_of_the_highest_filled_state_percent": {"Pa 5f": 97, "Cu 3d": 2, "Se 4p": 2}, "shares_of_the_lowest_empty_state_percent": {"Pa 5f": 72, "Pa 6d": 18, "Se 4p": 4, "Cu 3d": 1, "the rest": 5}}, "structure": {"cell": {"a": 4.141, "b": 14.229, "c": 10.754}, "sites": [["K", "4c", 0, 0.2543, 0.25], ["Cu", "4c", 0, 0.5325, 0.25], ["Pa", "4a", 0, 0, 0], ["Se", "4c", 0, 0.9328, 0.25], ["Se", "8f", 0, 0.3693, 0.5648]], "relaxed_in": "r²SCAN+rVV10", "starting_structure": "a calculated one from the Open Quantum Materials Database"}, "ground_state": {"method": "r²SCAN+rVV10", "program": "our DFT code", "energy_above_hull_meV_per_atom": 0, "magnetic_order": "antiferromagnetic"}, "notes_on_the_results": {"notes": ["Part of Pa 6d lies far down, among the s bands, which pull its lower mark down to −13.5 eV, and can pull its centre too, which comes out at −5.03 eV, so neither is given as a value.", "The highest energy at which K 3p holds most of the states is −14.60 eV, and the next band begins 0.20 eV above that.", "The remaining notes are on the crystal's structure and ground state.", "The ground state's moments on protactinium are the spins alone, without the orbital moments that spin–orbit coupling brings. The real moments on protactinium, and their order, may be quite different, or they may vanish.", "The ground state's band edges weren't searched for again with spin–orbit coupling, so its gap with that may be too wide."]}, "run_times": {"this_property": ["Our DFT code, r²SCAN+rVV10 single point with density of states (24 atoms, 48 k-points, 336-point k-mesh for the density of states, spin-polarised): 5.7 min on 16 vCPUs (Intel Xeon)."]}}